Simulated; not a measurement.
{"formula": "Y2Au5F21", "space_group": "P2/c", "property": "electric field gradients and quadrupole couplings", "method": {"name": "r²SCAN", "program": "dft", "known_error": "These runs use's own PAW data, which differ from the ground state's."}, "notes": ["The gradients are for atoms at rest. Vzz is the tensor's principal value of largest size. A coupling is the size of eQVzz/h, for the isotope's tabulated quadrupole moment Q (Stone, IAEA, INDC(NDS)-0833, 2021). A site's number counts its element's sites in the structure's order.", "Spin–orbit coupling is left out, which can move the gradients at and beside Au. In our tests it moved some heavy elements' by next to nothing, and Bi's in Bi₂Se₃ by over half.", "The remaining notes are on the crystal's structure and ground state.", "In our tests on compounds of Rh, Ir, Pd, Pt or Au with oxygen or a halogen, the gap in r²SCAN was typically 30 to 50% narrower than HSE06's, which may itself be too wide.", "With spin–orbit coupling a gap in r²SCAN is usually too narrow, so it needn't be nearer the real one than the gap without."], "caution": "The crystal's structure or ground state is in some doubt; see the notes after the results.", "values": {"sites": {"Y": {"Vzz_1e21_V_per_m2": -5.93, "asymmetry": 0.27}, "Au1": {"Vzz_1e21_V_per_m2": -16.8, "asymmetry": 0.03, "Vzz_axis": "along a", "isotope": "197Au", "quadrupole_coupling_size_MHz": 222, "highest_NQR_line_MHz": 111}, "Au2": {"Vzz_1e21_V_per_m2": -26.2, "asymmetry": 0.13, "Vzz_axis": "at 88° to its shortest bond (to F)", "isotope": "197Au", "quadrupole_coupling_size_MHz": 347, "highest_NQR_line_MHz": 174}, "Au3": {"Vzz_1e21_V_per_m2": -23.6, "asymmetry": 0.27, "Vzz_axis": "at 89° to its shortest bond (to F)", "isotope": "197Au", "quadrupole_coupling_size_MHz": 312, "highest_NQR_line_MHz": 158}, "F1": {"Vzz_1e21_V_per_m2": 7.08, "asymmetry": 0.33}, "F2": {"Vzz_1e21_V_per_m2": 23.0, "asymmetry": 0.02}, "F3": {"Vzz_1e21_V_per_m2": 25.4, "asymmetry": 0.04}, "F4": {"Vzz_1e21_V_per_m2": 21.5, "asymmetry": 0.08}, "F5": {"Vzz_1e21_V_per_m2": 22.7, "asymmetry": 0.21}, "F6": {"Vzz_1e21_V_per_m2": 23.9, "asymmetry": 0.05}, "F7": {"Vzz_1e21_V_per_m2": 27.1, "asymmetry": 0.04}, "F8": {"Vzz_1e21_V_per_m2": 21.8, "asymmetry": 0.14}, "F9": {"Vzz_1e21_V_per_m2": 23.8, "asymmetry": 0.08}, "F10": {"Vzz_1e21_V_per_m2": 23.1, "asymmetry": 0.04}, "F11": {"Vzz_1e21_V_per_m2": 20.5, "asymmetry": 0.03}}}, "structure": {"cell": {"a": 9.006, "b": 7.952, "c": 14.763, "beta": 126.43}, "sites": [["Y", "4g", 0.3137, 0.3296, 0.4983], ["Au", "2e", 0, 0.9738, 0.25], ["Au", "4g", 0.1931, 0.4387, 0.7072], ["Au", "4g", 0.3728, 0.1736, 0.0976], ["F", "2b", 0.5, 0.5, 0], ["F", "4g", 0.0342, 0.46, 0.416], ["F", "4g", 0.101, 0.1983, 0.8619], ["F", "4g", 0.1028, 0.1422, 0.369], ["F", "4g", 0.1939, 0.2953, 0.6018], ["F", "4g", 0.1922, 0.4145, 0.311], ["F", "4g", 0.2437, 0.1636, 0.1628], ["F", "4g", 0.3608, 0.417, 0.1056], ["F", "4g", 0.3789, 0.0681, 0.5913], ["F", "4g", 0.4135, 0.3198, 0.8224], ["F", "4g", 0.4826, 0.1739, 0.4621]], "relaxed_in": "r²SCAN", "starting_structure": "a measured one from the Crystallography Open Database"}, "ground_state": {"method": "r²SCAN", "program": "dft", "energy_above_hull_meV_per_atom": 0, "magnetic_order": "none"}, "notes_on_the_results": {"notes": ["By Löwdin's projections in the DFT code, Au1's d orbitals hold 8.80 electrons, and dxy + dx²−y² − (dxz + dyz)/2 − dz² is −0.90, with z along the axis of Vzz; Au2's d orbitals hold 8.80 electrons, and dxy + dx²−y² − (dxz + dyz)/2 − dz² is −0.93, with z along the axis of Vzz; Au3's d orbitals hold 8.81 electrons, and dxy + dx²−y² − (dxz + dyz)/2 − dz² is −0.91, with z along the axis of Vzz. These counts move charge from anions to cations, so they compare only between sites with like neighbours, and to about 0.03 electron. A positive imbalance makes Vzz more positive, but uneven p orbitals, which aren't counted, often outweigh it.", "The gradient at Au1, Au2 and Au3 is less sure than the known error says. Those of linear gold(I) were 11 to 38% too small, and those of square-planar gold(III) up to 1.9 mm/s off, most of all where the measured one is near zero.", "The remaining notes are on the crystal's structure and ground state.", "The ground state's band edges weren't searched for again with spin–orbit coupling, so its gap with that may be too wide."]}, "run_times": {"this_property": ["r²SCAN single point with electric field gradients (56 atoms, 48 k-points): 69 s on 4 vCPUs (Intel Xeon).", "r²SCAN single point (56 atoms, 48 k-points): 56 s on 16 vCPUs (AMD EPYC).", "Together these used 20 vCPU-minutes."]}}